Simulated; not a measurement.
{"formula": "Ba2NiCuSb2", "space_group": "P-6m2", "property": "relaxed structure and formation energy", "method": {"name": "r²SCAN+rVV10", "program": "dft", "known_error": "On compounds with a large volume per atom in our tests, it missed measured formation enthalpies by 0.06 eV per atom and volumes by 1.7% on average. Its competing phases and elements may have used any of our builds. Put on one zero, their energies agreed within 0.13 meV per atom in nine of ten, but about one magnetic run in fifty ended in another state."}, "notes": ["A learned potential took the relaxation's first steps, and DFT finished it. No distortion of lower symmetry was looked for, except any that an order of spins or orbitals brings, so the crystal may be unstable against one.", "The values with spin–orbit coupling rest on a further run, with no atom moved and the spins started along c. All the others leave it out.", "The hull is built from a list of measured and predicted phases of these elements, in the same method. Most of those were relaxed by a learned potential and then loosely by DFT, which in a few left the potential's cell as it was.", "In our tests the cohesive energies of 22 transition metals missed by 0.4 eV per atom on average, and a compound carries its elements' errors in proportion.", "The states at the Fermi level are averaged over about 0.1 eV.", "A label such as Sb1 counts that element's sites, in the structure's order.", "Our list of phases has no other structure of this formula, so none was compared."], "caution": "Some of these results are doubtful; see the notes after them.", "values": {"formation_energy_eV_per_atom": -0.767, "energy_above_hull_meV_per_atom": 65, "cohesive_energy_eV_per_atom": 3.95, "band_gap_eV": 0.0, "states_at_fermi_level_per_eV_per_atom": 0.5, "unenhanced_sommerfeld_coefficient_mJ_per_K2_per_mol_of_atoms": 1.18, "density_g_per_cm3": 6.29, "volume_Å3_per_atom": 28.18, "magnetic_order": "ferromagnetic", "kind_of_order_is_decided_in_this_method": false, "net_moment_μB_per_formula_unit": 0.13, "formation_energy_with_spin_orbit_eV_per_atom": -0.768, "band_gap_with_spin_orbit_eV": 0.0, "dimensions_of_bonding": 3, "is_polar": false, "nearest_neighbours_Å": {"Cu–Sb": 2.58, "Ni–Sb": 2.58, "Ba–Ni": 3.53}, "neighbours": {"Ba": "3 Ni at 3.53 Å, 6 Sb (3 at 3.53 and 3 at 3.58 Å) and 3 Cu at 3.58 Å", "Ni": "3 Sb at 2.58 Å and 6 Ba at 3.53 Å", "Cu": "3 Sb at 2.58 Å and 6 Ba at 3.58 Å", "Sb1": "3 Cu at 2.58 Å and 6 Ba at 3.58 Å", "Sb2": "3 Ni at 2.58 Å and 6 Ba at 3.53 Å"}, "lowest_mixture_of_other_formulas": [{"formula": "BaCuSb", "space_group": "P6_3/mmc", "share_of_atoms": 0.5, "formation_energy_eV_per_atom": -0.837, "structure_is_from": "the Materials Project"}, {"formula": "Ba5Sb4", "space_group": "Cmce", "share_of_atoms": 0.25, "formation_energy_eV_per_atom": -1.316, "structure_is_from": "the Materials Project"}, {"formula": "BaNi2Sb2", "space_group": "C2/m", "share_of_atoms": 0.139, "formation_energy_eV_per_atom": -0.608, "structure_is_by_analogy": true}, {"formula": "Ni", "share_of_atoms": 0.111}], "energy_above_that_mixture_meV_per_atom": 65}, "structure": {"cell": {"a": 4.465, "c": 9.794}, "sites": [["Ba", "2g", 0, 0, 0.2463], ["Ni", "1c", "1/3", "2/3", 0], ["Cu", "1f", "2/3", "1/3", 0.5], ["Sb", "1d", "1/3", "2/3", 0.5], ["Sb", "1e", "2/3", "1/3", 0]], "relaxed_in": "r²SCAN+rVV10", "before_relaxation": {"source": "a calculated one from the Open Quantum Materials Database", "space_group": "P-6m2", "cell": {"a": 4.52, "c": 9.794}, "sites": [["Ba", "2g", 0, 0, 0.2478], ["Ni", "1c", "1/3", "2/3", 0], ["Cu", "1f", "2/3", "1/3", 0.5], ["Sb", "1d", "1/3", "2/3", 0.5], ["Sb", "1e", "2/3", "1/3", 0]]}}, "notes_on_the_results": {"notes": ["The formation energy is relative to bcc Ba, ferromagnetic fcc Ni, fcc Cu and rhombohedral Sb.", "The magnetic order is undecided, since the lowest states are too close to rank with confidence. DFT often gives a metal weak moments that the real one lacks, so this one's may not be real.", "Its states at the Fermi level have no value with spin–orbit coupling, since the ground state and the further runs with it and without it don't all have the same net moment, which may or may not be the coupling's doing."]}, "run_times": {"relaxation_and_ground_state": ["The learned potential PET-OMat, first guess at the structure, which DFT may not use (6 atoms): 9 s on 4 vCPUs (AMD EPYC).", "r²SCAN+rVV10 single point, 7 runs (6 atoms): from 12 s (75 k-points, spin-polarised) to 37 s (605 k-points, spin-polarised) on 4 vCPUs (AMD EPYC), summing to 2.6 min.", "r²SCAN+rVV10 single point, 3 runs (12 atoms, spin-polarised, light settings): from 12 s (162 k-points) to 44 s (200 k-points) on 16 vCPUs (AMD EPYC), summing to 95 s.", "r²SCAN+rVV10 relaxation, 3 runs (6 atoms, 4 steps): from 11 s (605 k-points) to 17 s (605 k-points, spin-polarised) on 16 vCPUs (AMD EPYC), summing to 41 s.", "r²SCAN+rVV10 single point with band energies (6 atoms, 605 k-points, bands at 128 k-points, spin-polarised): 22 s on 16 vCPUs (AMD EPYC).", "r²SCAN+rVV10 single point with density of states (6 atoms, 147 k-points, 1,176-point k-mesh for the density of states, spin-polarised): 15 s on 16 vCPUs (AMD EPYC).", "r²SCAN+rVV10+SOC single point with density of states (6 atoms, 147 k-points, 1,176-point k-mesh for the density of states): 32 s on 16 vCPUs (AMD EPYC).", "Together these used 66 vCPU-minutes."]}}